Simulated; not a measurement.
{"formula": "Mn2(PO4)F", "space_group": "C2/c", "property": "band gap", "method": {"name": "HSE06, without phonons or spin–orbit coupling", "program": "dft", "known_error": "We have no test on such salts of divalent manganese, and in our tests on ten ionic halides without moments, to which it gave 4 to 6 eV, HSE06 was 1.1 to 2.6 eV narrower than the measured band gap."}, "notes": ["The least direct gap is taken within one spin.", "HSE06's band edges were sought on its k-mesh, at points where the ground state's bands lie at or near their edges, and where its own levels pointed to a narrower gap. So a place that symmetry doesn't fix is usually taken from those bands, and is only rough.", "Excitations within a partly filled d shell can absorb light far below this gap.", "Coordinates of k are in the reciprocal axes of the conventional cell.", "The remaining notes are on the crystal's structure and ground state.", "r²SCAN+U can choose the wrong magnetic order, or give one to a crystal that really has none."], "structure": {"cell": {"a": 13.452, "b": 6.519, "c": 10.135, "beta": 120.2}, "sites": [["Mn", "8f", 0.0554, 0.2346, 0.4951], ["Mn", "8f", 0.1555, 0.3965, 0.8508], ["P", "8f", 0.1757, 0.0934, 0.3064], ["O", "8f", 0.0839, 0.0356, 0.1422], ["O", "8f", 0.1325, 0.2813, 0.3559], ["O", "8f", 0.1937, 0.083, 0.9174], ["O", "8f", 0.2105, 0.3554, 0.6879], ["F", "8f", 0.0137, 0.4061, 0.8916]], "relaxed_in": "r²SCAN+U (U = 1.7 eV on Mn)", "starting_structure": "a measured one from the Crystallography Open Database"}, "values": {"band_gap_eV": 4.64, "gap_type": "between opposite spins", "valence_top_at": "near k = (0, 0.55, 0)", "conduction_bottom_at": "Γ", "least_direct_gap_eV": 4.76, "least_direct_gap_at": "Γ", "sizes_of_the_largest_moments_within_atomic_spheres_μB": {"Mn": 4.26}}, "ground_state": {"method": "r²SCAN+U", "program": "dft", "energy_above_hull_meV_per_atom": 0, "band_gap_eV": 3.56, "magnetic_order": "ferrimagnetic"}, "notes_on_the_results": {"notes": ["The valence top is in the spin of the negative moments, and the conduction bottom in the other.", "The remaining notes are on the crystal's structure and ground state.", "Its opposed Mn moments are equal, as in an antiferromagnet, and it counts as ferrimagnetic only because no symmetry relates their sites."]}, "run_times": {"this_property": ["HSE06 single point with band energies (32 atoms, 18 k-points, bands at 2 k-points, spin-polarised): 4.0 min on 16 vCPUs (AMD EPYC)."]}}